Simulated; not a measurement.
{"formula": "Ce2Co7B3", "space_group": "P6/mmm", "property": "magnetocrystalline anisotropy and orbital moments", "method": {"name": "r²SCAN with spin–orbit coupling, by second variation with a local stand-in for r²SCAN's exchange–correlation kernel in the spins' response", "program": "dft", "known_error": "Our tests hardly cover such a crystal, and so don't give its error."}, "notes": ["None of the figures below is given as a value, since its Ce has a 4f moment, which semilocal functionals spread into a band, so that in our tests on CeRh₃B₂ and CePd₂Al₃, of three such metals, PBE's easy direction was wrong.", "The finest k-mesh has 1,536 points, with 156 empty bands and a smearing of 0.1 eV.", "The remaining notes are on the crystal's structure and ground state.", "r²SCAN leaves the 4f electron of trivalent Ce at the Fermi level, which can make an insulator a metal. A partly filled 4f shell has several states in r²SCAN, and a calculation can end in one that is up to 0.1 eV per atom above the lowest. r²SCAN puts the magnetic metals Cr, Fe and Co too low in energy beside many of their compounds, so one that has been made can seem unstable, most of all where that element is among its competing phases.", "r²SCAN can give a metal moments that are too large, or that the real one lacks, and can choose the wrong order."], "structure": {"cell": {"a": 5.088, "c": 12.478}, "sites": [["Ce", "1a", 0, 0, 0], ["Ce", "1b", 0, 0, 0.5], ["Ce", "2e", 0, 0, 0.2607], ["Co", "2c", "1/3", "2/3", 0], ["Co", "6i", 0.5, 0, 0.1564], ["Co", "6i", 0.5, 0, 0.3851], ["B", "2d", "1/3", "2/3", 0.5], ["B", "4h", "1/3", "2/3", 0.2696]], "relaxed_in": "r²SCAN", "starting_structure": "a measured one from the Crystallography Open Database"}, "values": {"anisotropy_constant_MJ_per_m3": null}, "ground_state": {"method": "r²SCAN", "program": "dft", "energy_above_hull_meV_per_atom": 12, "magnetic_order": "ferrimagnetic"}, "notes_on_the_results": {"notes": ["Spin–orbit coupling is added to the collinear state by second variation. In r²SCAN the spin moments within atomic spheres are Ce1 −1.00, Ce2 −0.44, Ce3 −0.65, Co1 1.92, Co2 1.11, Co3 0.36, B2 −0.04 μB. The net spin moment gives μ₀M = 0.33 T. The magnetic atoms are taken to be those of Ce1, Ce3, Co1 and Co2.", "The spins come out lying in the plane at right angles to c. Along c they cost 0.0390 meV per magnetic atom more, so K = −0.246 MJ/m³, to within about 0.044 from the k-points and their smearing.", "Orbital moments within atomic spheres, in second variation, with the spins along c and then along a, and positive where parallel to the atom's spin: Ce1 −0.316 and −0.218; Ce2 −0.041 and −0.130; Ce3 −0.118 and −0.172; Co1 0.139 and 0.083; Co2 0.050 and 0.059; Co3 0.007 and 0.017 μB.", "In the calculated order, spins are parallel out to 2.54 Å, and opposed in all of the Ce3–Co2 pairs at 2.86 Å and in all of the Ce1–Co1 pairs at 2.94 Å. That leaves out the Ce and Co atoms with smaller moments. An element's sites are numbered as they come in the structure. The real crystal's pattern can be another."]}, "run_times": {"this_property": ["r²SCAN single point with force-theorem magnetic anisotropy, 2 runs (24 atoms, 192 k-points, spin-polarised): 88 s and 3.1 min (1,536-point k-mesh for the non-self-consistent bands) on 16 vCPUs (AMD EPYC).", "pymatgen, Ewald sums of magnetic dipoles: 1 s on 4 vCPUs (AMD EPYC).", "Together these used 74 vCPU-minutes."]}}